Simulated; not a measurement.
{"material": "amorphous Ga₂Sn₂O₇ on monolayer WSe₂", "family": "amorphous insulators on monolayer channels", "design": {"channel": "WSe2", "host": "Ga", "guest": "Sn", "share": 0.5, "nitrogen": 0}, "what": "one cell of amorphous Ga₂Sn₂O₇", "formula": "Ga22Sn22O77", "method": "Quenched from the melt with the learned potential PET-MAD, which also gave the vibrations, and relaxed with its cell in r²SCAN (our DFT code). The gap with vibrations is from one snapshot, so its difference from the gap at rest is noisy. A gap is at Γ. It passes over one filled level for every 20 anions, and up to as many empty ones that are spread over fewer than ten atoms. The optical permittivity is from r²SCAN in VASP.", "check_against_measurements": {"summary": "This method failed its check, against 20 barriers for holes by photoemission on MoS₂ and WS₂ of one or more layers. A change of insulator was 1.31 eV off (root mean square), where 0.5 was allowed and predicting no change gives 1.28. The values were 1.0 eV off, and the worst, one each of TiO₂ and ZnO, 2.5 eV. Three changes of channel on silica were 0.95 eV off, against 0.57. Six conduction edges by internal photoemission were from 0.4 eV too low to 1.4 eV too high. These figures are from before hydrogen was tethered to the anions in the melt. The channel's gap, which the barrier for electrons subtracts, is unchecked, as are the density, the permittivity and the bonds.", "properties": {}}, "caveats": ["By our own rule, a cell is partly crystallised if its cations' strongest Bragg peak is over half a perfect crystal's. Glassy ones have 0.15 to 0.4 of it, and some lie between.", "The hybrid's gaps of these glasses can miss those of real films by about 2 eV either way. Silica's is 9.9 eV against a measured 8.9 (Afanas'ev and Stesmans, 2000)."], "quench_ps": 14.7, "partly_crystallised": false, "density_g_cm3": 5.707, "optical_permittivity_zz": 3.841, "gap_ev": {"r2scan": 1.764, "hse06": 2.832, "dielectric_dependent_pbe0": 3.666, "dielectric_dependent_pbe0_with_vibrations": 3.377}, "cations": {"Ga": {"anions_around": 4.273, "median_bond_angstrom": 1.873}, "Sn": {"anions_around": 5.773, "median_bond_angstrom": 2.074}}, "largest_force_left_ev_angstrom": 0.022, "structure_from_learned_potential": {"lattice_angstrom": [[11.611, 0.0, 0.0], [0.0, 11.611, 0.0], [0.0, 0.0, 11.611]], "sites_fractional": [["O", 0.3938, 0.2303, 0.4137], ["O", 0.3388, 0.0894, 0.6449], ["O", 0.8329, 0.6337, 0.4977], ["Sn", 0.6281, 0.3366, 0.7243], ["Sn", 0.3206, 0.2784, 0.9928], ["Sn", 0.3479, 0.0095, 0.0229], ["Ga", 0.0367, 0.7081, 0.9636], ["O", 0.7518, 0.2477, 0.8193], ["O", 0.0099, 0.7027, 0.3556], ["O", 0.7937, 0.6796, 0.9291], ["Sn", 0.796, 0.8465, 0.8764], ["Ga", 0.7012, 0.2546, 0.2045], ["O", 0.1682, 0.874, 0.2901], ["Sn", 0.2935, 0.0922, 0.4684], ["O", 0.334, 0.4597, 0.3595], ["O", 0.8572, 0.8386, 0.7128], ["Ga", 0.3825, 0.2134, 0.2488], ["O", 0.3466, 0.332, 0.8238], ["Ga", 0.0921, 0.6411, 0.2361], ["O", 0.2969, 0.3254, 0.1682], ["O", 0.9464, 0.6072, 0.753], ["Ga", 0.8993, 0.4839, 0.8559], ["Ga", 0.382, 0.6947, 0.5259], ["O", 0.3558, 0.8711, 0.7796], ["Ga", 0.1447, 0.0271, 0.2339], ["O", 0.0718, 0.4833, 0.569], ["Ga", 0.8702, 0.6917, 0.6421], ["O", 0.6349, 0.8879, 0.413], ["O", 0.0073, 0.5515, 0.9655], ["O", 0.6964, 0.3822, 0.0969], ["O", 0.6192, 0.7831, 0.8366], ["O", 0.7401, 0.4616, 0.8596], ["Ga", 0.0367, 0.3281, 0.6224], ["O", 0.5905, 0.6072, 1.0], ["O", 0.4731, 0.5338, 0.1901], ["O", 0.1467, 0.7135, 0.8447], ["O", 0.4867, 0.5645, 0.5167], ["Ga", 0.1432, 0.4716, 0.9447], ["O", 0.4084, 0.1557, 0.0942], ["O", 0.3121, 0.1259, 0.8914], ["O", 0.4696, 0.321, 0.6409], ["O", 0.4352, 0.7502, 0.3705], ["Ga", 0.2965, 0.756, 0.8809], ["Sn", 0.0871, 0.9796, 0.9358], ["Sn", 0.6496, 0.6071, 0.8312], ["Sn", 0.3573, 0.4814, 0.7322], ["O", 0.0064, 0.0808, 0.2761], ["Sn", 0.0192, 0.2485, 0.8592], ["O", 0.7439, 0.4148, 0.6074], ["O", 0.254, 0.5125, 0.0486], ["O", 0.3523, 0.7342, 0.0348], ["O", 0.5784, 0.7583, 0.1945], ["Sn", 0.4993, 0.8956, 0.2874], ["O", 0.1056, 0.9596, 0.7553], ["Sn", 0.4418, 0.3824, 0.4799], ["Ga", 0.3981, 0.1951, 0.7526], ["Sn", 0.8313, 0.7043, 0.3409], ["O", 0.2747, 0.0969, 0.2937], ["O", 0.4413, 0.9965, 0.4259], ["O", 0.9658, 0.8504, 0.9391], ["O", 0.5407, 0.2765, 0.234], ["O", 0.5508, 0.1848, 0.7982], ["O", 0.3679, 0.911, 0.174], ["Sn", 0.4174, 0.577, 0.0195], ["Ga", 0.5408, 0.9306, 0.5312], ["O", 0.7245, 0.1669, 0.0699], ["O", 0.73, 0.0054, 0.8801], ["O", 0.1839, 0.4877, 0.7918], ["O", 0.6104, 0.394, 0.4374], ["O", 0.2946, 0.4251, 0.5722], ["O", 0.3881, 0.6165, 0.8541], ["Sn", 0.6669, 0.5505, 0.5244], ["O", 0.108, 0.2204, 0.7148], ["O", 0.8705, 0.0749, 0.6796], ["O", 0.7964, 0.2969, 0.3149], ["Sn", 0.1126, 0.8184, 0.4515], ["Ga", 0.5438, 0.3985, 0.1344], ["O", 0.7419, 0.869, 0.0469], ["O", 0.8308, 0.6404, 0.1821], ["Ga", 0.9659, 0.9531, 0.6665], ["O", 0.1393, 0.1653, 0.4875], ["O", 0.148, 0.314, 0.9664], ["O", 0.6668, 0.6206, 0.3634], ["O", 0.9143, 0.3438, 0.966], ["O", 0.5405, 0.4901, 0.7567], ["Ga", 0.259, 0.7859, 0.1627], ["Ga", 0.2518, 0.96, 0.6897], ["O", 0.9324, 0.2677, 0.513], ["Sn", 0.7091, 0.0965, 0.7346], ["Ga", 0.2666, 0.4769, 0.2117], ["Ga", 0.7456, 0.9779, 0.3393], ["Ga", 0.5121, 0.8569, 0.751], ["O", 0.0405, 0.7428, 0.599], ["O", 0.2357, 0.9215, 0.5335], ["O", 0.9733, 0.0999, 0.924], ["Sn", 0.1928, 0.5072, 0.4501], ["Ga", 0.5247, 0.6423, 0.2973], ["O", 0.8023, 0.0957, 0.4251], ["O", 0.294, 0.637, 0.6589], ["Sn", 0.116, 0.6176, 0.6965], ["O", 0.6676, 0.2015, 0.601], ["O", 0.7086, 0.6448, 0.6708], ["O", 0.8415, 0.8656, 0.2982], ["O", 0.2267, 0.679, 0.4604], ["O", 0.4805, 0.7991, 0.6001], ["Ga", 0.7624, 0.3053, 0.9691], ["Sn", 0.9807, 0.1144, 0.4383], ["O", 0.9979, 0.9489, 0.5078], ["O", 0.4561, 0.4012, 0.0038], ["O", 0.2324, 0.8898, 0.9595], ["Sn", 0.757, 0.2804, 0.4784], ["O", 0.2563, 0.6452, 0.2364], ["O", 0.1716, 0.0506, 0.0785], ["Sn", 0.6473, 0.0162, 0.0415], ["Sn", 0.7069, 0.7046, 0.0878], ["O", 0.0994, 0.735, 0.1069], ["O", 0.5931, 0.975, 0.6736], ["O", 0.1151, 0.4878, 0.2892], ["O", 0.9587, 0.3763, 0.7544], ["O", 0.6233, 0.009, 0.2206], ["O", 0.5049, 0.9635, 0.9686]]}, "structure_after_r2scan": {"lattice_angstrom": [[11.268, -0.264, -0.124], [-0.264, 11.741, -0.053], [-0.124, -0.053, 11.835]], "sites_fractional": [["O", 0.3916, 0.231, 0.4103], ["O", 0.3471, 0.0894, 0.6402], ["O", 0.8262, 0.6508, 0.5004], ["Sn", 0.6447, 0.3449, 0.7268], ["Sn", 0.3083, 0.2695, 0.9828], ["Sn", 0.3436, 0.0091, 0.0415], ["Ga", 0.0403, 0.715, 0.9599], ["O", 0.7658, 0.2454, 0.8312], ["O", 0.0062, 0.6941, 0.3595], ["O", 0.795, 0.6857, 0.9273], ["Sn", 0.8013, 0.8527, 0.8788], ["Ga", 0.6972, 0.2593, 0.2084], ["O", 0.1538, 0.8761, 0.3085], ["Sn", 0.2992, 0.0832, 0.4624], ["O", 0.3335, 0.4639, 0.3607], ["O", 0.8569, 0.8433, 0.717], ["Ga", 0.3693, 0.2184, 0.2471], ["O", 0.34, 0.3181, 0.8124], ["Ga", 0.0966, 0.6485, 0.2426], ["O", 0.2897, 0.3286, 0.1655], ["O", 0.9435, 0.6078, 0.7488], ["Ga", 0.8967, 0.4866, 0.8507], ["Ga", 0.3853, 0.6903, 0.5217], ["O", 0.3606, 0.8718, 0.7769], ["Ga", 0.1273, 0.016, 0.2433], ["O", 0.0685, 0.4877, 0.5697], ["Ga", 0.8692, 0.6997, 0.646], ["O", 0.6436, 0.885, 0.4129], ["O", 0.0046, 0.5586, 0.9591], ["O", 0.693, 0.3783, 0.0949], ["O", 0.6171, 0.7843, 0.8356], ["O", 0.7329, 0.4634, 0.8489], ["Ga", 0.0361, 0.3373, 0.6272], ["O", 0.5927, 0.6022, 0.9963], ["O", 0.468, 0.5286, 0.1813], ["O", 0.1521, 0.7128, 0.8429], ["O", 0.4868, 0.5615, 0.522], ["Ga", 0.1344, 0.4701, 0.9446], ["O", 0.4006, 0.1644, 0.0921], ["O", 0.2681, 0.1059, 0.9109], ["O", 0.4823, 0.3181, 0.6298], ["O", 0.4431, 0.7423, 0.371], ["Ga", 0.3066, 0.7603, 0.8801], ["Sn", 0.104, 0.9941, 0.931], ["Sn", 0.6429, 0.6103, 0.8285], ["Sn", 0.3506, 0.4783, 0.7312], ["O", 0.993, 0.0799, 0.2869], ["Sn", 0.0001, 0.2456, 0.8495], ["O", 0.7526, 0.4234, 0.6043], ["O", 0.2466, 0.5172, 0.0503], ["O", 0.37, 0.7317, 0.0273], ["O", 0.5813, 0.7548, 0.1928], ["Sn", 0.504, 0.8878, 0.2895], ["O", 0.1119, 0.9635, 0.7555], ["Sn", 0.439, 0.3829, 0.4781], ["Ga", 0.41, 0.2095, 0.7247], ["Sn", 0.8265, 0.7044, 0.3388], ["O", 0.2718, 0.0914, 0.2909], ["O", 0.4492, 0.9936, 0.4234], ["O", 0.976, 0.8567, 0.9356], ["O", 0.5353, 0.2806, 0.2334], ["O", 0.5553, 0.1933, 0.7967], ["O", 0.3652, 0.9032, 0.1809], ["Sn", 0.4149, 0.571, 0.0123], ["Ga", 0.5509, 0.9303, 0.5276], ["O", 0.731, 0.1674, 0.0799], ["O", 0.7265, 0.0055, 0.8833], ["O", 0.1793, 0.487, 0.7933], ["O", 0.6124, 0.3944, 0.4381], ["O", 0.2896, 0.4161, 0.5707], ["O", 0.3909, 0.6149, 0.8502], ["Sn", 0.6682, 0.5522, 0.5233], ["O", 0.0997, 0.2263, 0.7137], ["O", 0.8764, 0.0809, 0.6918], ["O", 0.7972, 0.2963, 0.32], ["Sn", 0.1074, 0.8182, 0.4591], ["Ga", 0.5349, 0.3934, 0.1278], ["O", 0.7486, 0.8704, 0.047], ["O", 0.8284, 0.6404, 0.182], ["Ga", 0.967, 0.96, 0.6709], ["O", 0.1479, 0.1559, 0.4903], ["O", 0.1409, 0.3145, 0.9575], ["O", 0.6641, 0.6118, 0.3592], ["O", 0.9183, 0.3518, 0.9649], ["O", 0.5344, 0.4853, 0.7542], ["Ga", 0.2654, 0.7753, 0.1383], ["Ga", 0.2581, 0.9613, 0.6889], ["O", 0.9385, 0.2713, 0.5121], ["Sn", 0.7112, 0.1015, 0.7421], ["Ga", 0.2642, 0.4781, 0.2113], ["Ga", 0.7573, 0.9779, 0.3382], ["Ga", 0.5171, 0.8547, 0.7413], ["O", 0.0426, 0.7441, 0.6036], ["O", 0.2407, 0.919, 0.5373], ["O", 0.9752, 0.0988, 0.9241], ["Sn", 0.1898, 0.5079, 0.4505], ["Ga", 0.5214, 0.6377, 0.2885], ["O", 0.7976, 0.0954, 0.4345], ["O", 0.2948, 0.629, 0.6538], ["Sn", 0.1164, 0.6185, 0.6971], ["O", 0.6829, 0.2094, 0.6116], ["O", 0.7035, 0.6462, 0.6722], ["O", 0.8462, 0.8635, 0.2962], ["O", 0.226, 0.6784, 0.4587], ["O", 0.4838, 0.8, 0.5946], ["Ga", 0.7673, 0.2972, 0.9815], ["Sn", 0.9809, 0.1137, 0.4481], ["O", 0.9916, 0.9486, 0.5162], ["O", 0.4461, 0.3966, 0.9963], ["O", 0.2367, 0.8812, 0.9677], ["Sn", 0.7587, 0.2848, 0.4805], ["O", 0.2643, 0.6496, 0.2315], ["O", 0.1622, 0.03, 0.094], ["Sn", 0.6561, 0.0132, 0.0474], ["Sn", 0.71, 0.7067, 0.0845], ["O", 0.1006, 0.7326, 0.1074], ["O", 0.5985, 0.9775, 0.6709], ["O", 0.113, 0.4933, 0.2901], ["O", 0.9496, 0.3791, 0.7515], ["O", 0.631, 0.0036, 0.2222], ["O", 0.501, 0.9725, 0.9823]]}, "run_times": ["r²SCAN and HSE06 on the channel in our DFT code, 2 runs (3 to 12 atoms): 24 to 45 s each on 16 vCPUs (AMD EPYC, Intel Xeon).", "melt, quench and vibrations of the glass with PET-MAD, 6 runs (121 atoms): 1,995 to 3,324 s each on 4 vCPUs (AMD EPYC).", "r²SCAN relaxation of the glass in our DFT code, 6 runs (121 atoms): 168 to 764 s each on 16 vCPUs (AMD EPYC, Intel Xeon).", "levels of the glass in our DFT code, once with HSE06 and twice with dielectric-dependent PBE0, 6 runs (121 atoms): 390 to 684 s each on 16 vCPUs (AMD EPYC, Intel Xeon).", "melt and quench of the film with PET-MAD, 16 runs (144 atoms): 1,866 to 4,532 s each on 4 vCPUs (AMD EPYC).", "relaxation of the sheet on the film with PET-MAD and D3, 16 runs (180 atoms): 443 to 1,261 s each on 4 vCPUs (AMD EPYC).", "r²SCAN+rVV10 relaxation of the stack in our DFT code, 16 runs (180 atoms): 93 to 167 s each on 16 vCPUs (AMD EPYC, Intel Xeon)."]}